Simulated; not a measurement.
{"formula": "Ti2Mn3Co", "space_group": "R-3m", "property": "electric field gradients and quadrupole couplings", "method": {"name": "r²SCAN", "program": "dft", "known_error": "In our tests on 74 crystals, none a known magnet or with a U, 83 quadrupole couplings lay typically 10% from the measured ones, but small ones can be far off, and in four salts with nearly degenerate d orbitals Fe's Mössbauer splittings were mostly 1.6 to 3 times too large."}, "notes": ["The gradients are for atoms at rest. Vzz is the tensor's principal value of largest size. A coupling is the size of eQVzz/h, for the isotope's tabulated quadrupole moment Q (Stone, IAEA, INDC(NDS)-0833, 2021).", "The gradients are those of the magnetic state, whose order, uneven filling of the orbitals or slight distortion can give a site a gradient or an asymmetry that the structure's symmetry forbids. Where it makes a site's atoms differ, the largest is given. An NQR line leaves out the hyperfine field of that order, which would split it.", "The remaining notes are on the crystal's structure and ground state.", "r²SCAN puts the magnetic metals Cr, Fe and Co too low in energy beside many of their compounds, so one that has been made can seem unstable, most of all where that element is among its competing phases.", "r²SCAN can give a metal moments that are too large, or that the real one lacks, and can choose the wrong order.", "r²SCAN's large moments on Mn made several metals' volumes over 5% too large in our tests."], "caution": "Some of these results are doubtful; see the notes after them.", "structure": {"cell": {"a": 5.04, "c": 11.57}, "sites": [["Ti", "6c", 0, 0, 0.3756], ["Mn", "9d", 0.5, 0, 0.5], ["Co", "3a", 0, 0, 0]], "relaxed_in": "r²SCAN", "starting_structure": "a calculated one from the Alexandria database"}, "values": {"sites": {"Ti": {"Vzz_1e21_V_per_m2": -1.75, "asymmetry": 0.0, "isotope": "49Ti", "quadrupole_coupling_size_MHz": 10.4, "highest_NQR_line_MHz": 2.23}, "Mn": {"Vzz_1e21_V_per_m2": -3.77, "asymmetry": 0.08, "isotope": "55Mn", "quadrupole_coupling_size_MHz": 30.1, "highest_NQR_line_MHz": 9.02}, "Co": {"Vzz_1e21_V_per_m2": -5.59, "asymmetry": 0.0, "Vzz_axis": "along c", "isotope": "59Co", "quadrupole_coupling_size_MHz": 56.8, "highest_NQR_line_MHz": 12.2}}}, "ground_state": {"method": "r²SCAN", "program": "dft", "energy_above_hull_meV_per_atom": 34, "magnetic_order": "ferrimagnetic"}, "notes_on_the_results": {"notes": ["By Löwdin's projections, Co's d orbitals hold 7.85 electrons, and dxy + dx²−y² − (dxz + dyz)/2 − dz² is −0.09, with z along the axis of Vzz. These counts move charge from anions to cations, so they compare only between sites with like neighbours, and to about 0.03 electron. A positive imbalance makes Vzz more positive, but uneven p orbitals, which aren't counted, often outweigh it.", "At Ti and Mn, a coarser mesh of k-points may change the gradient by up to a quarter, or by 0.04 × 10²¹ V/m² where it is small."]}, "run_times": {"this_property": ["r²SCAN single point with electric field gradients, 2 runs (6 atoms, spin-polarised): 28 s (13×13×13 k-mesh) and 51 s (17×17×17 k-mesh) on 16 vCPUs (AMD EPYC).", "r²SCAN single point (6 atoms, 10×10×10 k-mesh, spin-polarised): 55 s on 4 vCPUs (AMD EPYC).", "Together these used 25 vCPU-minutes."]}}